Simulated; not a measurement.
{"formula": "GeSe", "space_group": "Pnma", "property": "surface energy and band edges", "of": {"face": "(1 0 0)", "termination": "Ge, with Se at 0.26 Å beneath it as cut"}, "method": {"name": "r²SCAN+rVV10 on a slab, with HSE06 for the band edges that are marked so", "program": "dft", "known_error": "In our tests on ten faces, ionisation energies were on average 0.4 eV off in HSE06 and 0.8 in r²SCAN, and up to 1.1 and 1.7 too low (MgO), and seven faces' affinities 0.3 and 0.4 eV off on average, and up to 0.9 and 1.2; the surface energy is untested."}, "notes": ["Layers, chains or molecules can stay where the learned potential left them, with forces under the limit, so the outer atoms' moves are unsure.", "The cut breaks no bond between nearest neighbours.", "The slab is bare and stoichiometric. A learned potential (PET-OMat) chose its cut and starting positions, from which r²SCAN+rVV10 relaxed it, with its middle held. A reconstruction may have been missed.", "The remaining notes are on the crystal's structure and ground state.", "A real form can lie above another if it is made at high pressure or temperature. DFT can also misrank two forms, as r²SCAN puts rutile above anatase, and hcp Co above bcc."], "caution": "The crystal's structure or ground state is in some doubt; see the notes after the results.", "structure": {"cell": {"a": 10.957, "b": 3.798, "c": 4.547}, "sites": [["Ge", "4c", 0.1242, 0.25, 0.1164], ["Se", "4c", 0.3518, 0.25, 0.9896]], "relaxed_in": "r²SCAN+rVV10", "starting_structure": "a measured one from the Crystallography Open Database", "slab": {"atoms": 16, "thickness_A": 21.9, "surface_cell": {"a": 3.8, "b": 4.55, "gamma": 90.0}}}, "values": {"surface_energy_J_per_m2": 0.25, "cleavage_energy_meV_per_A2": 31.2, "ionisation_energy_eV": 4.87, "electron_affinity_eV": 3.84, "ionisation_energy_hse06_eV": 4.98, "electron_affinity_hse06_eV": 3.62, "gap_at_face_eV": 1.03, "tensile_surface_stress_averaged_over_directions_N_per_m": 0.0, "outer_atoms_move_out_from_slab_middle_A": {"Ge": -0.04}}, "measured": ["Measured on GeSe (Pnma): electron affinity 4.27 eV (ionisation energy less the band gap).", "Measured: ionisation energy 5.12 eV (orthorhombic layered, (100) face, UPS)."], "ground_state": {"method": "r²SCAN+rVV10", "program": "dft", "energy_above_hull_meV_per_atom": 29, "magnetic_order": "none"}, "notes_on_the_results": {"notes": ["The remaining notes are on the crystal's structure and ground state.", "The crystal lies 29 meV per atom above another structure of this formula, one from Alexandria in space group R-3m.", "At its size, the gap in r²SCAN+rVV10 is typically 20 to 40% too narrow, by our tests, and can be under half the real one."]}, "run_times": {"this_property": ["The learned potential PET-OMat, first guess at the structure, which DFT may not use (8 atoms): 14 s on 4 vCPUs (AMD EPYC).", "The learned potential PET-OMat, screening and relaxations of candidate slabs, 3 runs (at most 128 atoms): from 51 s (1 face) to 2.9 min (12 faces) on 16 vCPUs (AMD EPYC), summing to 4.7 min.", "r²SCAN+rVV10 relaxation in a fixed cell (8 atoms, 20 k-points, cell with vacuum, 3 steps): 31 s on 4 vCPUs (AMD EPYC).", "r²SCAN+rVV10 relaxation in a fixed cell, 5 runs (cell with vacuum): from 19 s (16 atoms, 20 k-points, 3 steps) to 3.3 min (40 atoms, 10 k-points, 6 steps) on 16 vCPUs (AMD EPYC), summing to 11 min.", "r²SCAN+rVV10 single point, 9 runs: from 7 s (8 atoms, 90 k-points) to 91 s (24 atoms, 12 k-points, cell with vacuum) on 4 vCPUs, summing to 5.6 min.", "r²SCAN+rVV10 single point, 3 runs (12 k-points, cell with vacuum): from 23 s (24 atoms) to 3.0 min (40 atoms) on 16 vCPUs, summing to 4.2 min.", "r²SCAN+rVV10 single point with band energies, 3 runs (cell with vacuum): from 12 s (16 atoms, 30 k-points, bands at 33 k-points) to 3.8 min (40 atoms, 12 k-points, bands at 21 k-points) on 16 vCPUs (AMD EPYC), summing to 6.1 min.", "r²SCAN+rVV10 single point with band energies, 2 runs (8 atoms, bands at 1 k-point): 7 s (108 k-points) and 7 s (36 k-points) on 4 vCPUs (AMD EPYC).", "HSE06 single point with band energies (8 atoms, 108 k-points, bands at 3 k-points): 1.8 min on 16 vCPUs (AMD EPYC).", "HSE06 single point, 3 runs (cell with vacuum): from 16 s (8 atoms, 12 k-points) to 8.2 min (24 atoms, 8 k-points) on 16 vCPUs (AMD EPYC), summing to 11 min.", "Together these used 11 vCPU-hours.", "These runs were for 3 cuts of its faces together."]}}